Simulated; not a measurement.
{"material": "amorphous Si₅₇B₄₃ oxynitride with 16% N", "family": "silicate glasses and oxynitrides", "design": {"base": "B", "second": "Si", "second_percent": 57, "third": null, "third_percent": 0, "fourth": null, "fourth_percent": 0, "nitrogen": 16}, "nominal_atomic_percent": {"B": 16.21, "N": 9.97, "O": 52.34, "Si": 21.49}, "method": "One cell of this glass, which learned potentials quenched from the melt and DFT then relaxed. One cell's values scatter about the glass's. Springs kept the hot anions from pairing. So fast a quench leaves more disorder than a real glass has, and the composition may really crystallise or unmix. VASP then calculated the cells in r²SCAN+rVV10 at one k-point, without spin. A cell counts as relaxed if no force is over 0.15 eV/Å. A learned potential proposes how the ions follow a strain or a field, and directions in which it slides are pinned. That can leave one cell's modulus a fifth too high. The moduli are Voigt's averages, an upper bound. Neighbours are counted within 1.32 times the cation's usual distance to its three nearest anions, and their means are over the cations. The mean bond length averages each kind of bond's median. The formation energy is from the elements' crystals and molecules, whose runs had their own cutoff and k-meshes, with no correction. The electrons' responses are plain r²SCAN's. The spectrum is of independent electrons on a finer mesh, with the empty bands raised by HSE06's shift. Tauc's line is fitted where α is 30,000 to 200,000 per cm, and no gap is given where it ends well below the cells' lowest transitions. The index is at 633 nm, from ε∞ in a finite field, with that spectrum's dispersion.", "check_against_measurements": {"summary": "Against measurements on dense films and bulk glasses of oxides and oxynitrides, this method's mean error, and its root-mean-square error in a change, were: density 1% low and 5% (45 cases); Young's modulus 18% low and 21% (29 cases); index 1% high and 3% (34 cases); dielectric constant κ 3% low and 37% (76 cases); Tauc gap 13% low and 23% (31 cases, and 1 with no value). Over amorphous materials of all sorts, they were 1% high and 2% for 50 bond lengths, and 1% high and 13% for 53 coordination numbers. No formation energy or thermal conductivity was compared.", "properties": {"density": {"bar": "met", "least_change_taken_as_resolved": "12%"}, "Young's modulus": {"bar": "missed, with an error in a change of 21% (23% among films), against a bar of 11% and 64% for predicting no change", "least_change_taken_as_resolved": "26%"}, "refractive index": {"bar": "missed, with an error in a change of 4.1% among films, against a bar of 3.5% and 19% for predicting no change", "least_change_taken_as_resolved": "7%"}, "dielectric constant κ": {"bar": "missed, with an error in a change of 37% (45% among films), against a bar of 15% and 90% for predicting no change", "least_change_taken_as_resolved": "57%"}, "Tauc gap": {"bar": "missed, with an error in a change of 23%, against a bar of 9% and 39% for predicting no change", "least_change_taken_as_resolved": "26%"}, "mean bond length": {"bar": "missed, with an error in a change of 2.7% among films, against a bar of 2% and 22% for predicting no change", "least_change_taken_as_resolved": "4%"}, "mean coordination number": {"bar": "missed, with an error in a change of 13% (15% among films), against a bar of 10% and 69% for predicting no change", "least_change_taken_as_resolved": "17%"}}}, "caution": "Some of these results are doubtful; see the notes after them.", "atoms_in_the_cell": {"B": 16, "N": 10, "O": 53, "Si": 22}, "density_g_per_cm3": 2.28, "youngs_modulus_gpa": 72.721, "mean_coordination": 3.579, "mean_bond_length_angstrom": 1.556, "formation_energy_ev_per_atom": -2.465, "bulk_modulus_gpa": 47.616, "shear_modulus_gpa": 29.194, "failures": [], "structure_from_the_learned_potential": {"cubic_cell_side_angstrom": 10.881, "positions_angstrom": {"B": [[0.427, 0.004, 6.543], [4.913, 9.358, 5.206], [9.741, 6.973, 0.251], [9.509, 3.601, 4.102], [3.232, 6.322, 5.512], [7.326, 2.824, 4.845], [10.843, 6.41, 6.448], [0.478, 8.578, 7.597], [7.376, 10.859, 2.06], [1.219, 6.737, 4.364], [2.874, 8.604, 4.025], [3.474, 4.516, 3.754], [3.247, 7.786, 9.929], [2.581, 8.032, 1.474], [8.987, 0.001, 7.743], [8.707, 5.482, 9.734]], "N": [[5.289, 8.306, 6.161], [2.529, 7.308, 4.64], [10.556, 7.833, 6.626], [9.996, 0.629, 6.847], [3.507, 9.64, 4.887], [3.718, 8.405, 8.675], [3.924, 5.2, 4.911], [3.491, 6.311, 9.822], [2.57, 8.963, 2.601], [2.403, 8.432, 0.061]], "O": [[10.678, 7.94, 0.431], [7.026, 7.658, 4.292], [2.654, 0.731, 3.33], [4.55, 3.597, 6.973], [3.143, 6.286, 6.896], [0.688, 6.75, 3.108], [3.63, 10.84, 0.905], [9.071, 3.23, 7.117], [10.153, 4.51, 3.339], [9.495, 4.405, 9.415], [0.339, 10.177, 10.019], [0.827, 7.988, 8.783], [3.532, 4.216, 0.865], [2.528, 3.98, 9.358], [7.949, 0.712, 8.328], [0.537, 3.048, 8.094], [6.29, 5.567, 5.908], [6.147, 10.534, 1.576], [0.863, 9.852, 7.326], [6.264, 9.627, 8.359], [2.915, 1.786, 8.037], [7.398, 5.326, 10.011], [3.734, 1.403, 5.631], [9.008, 9.526, 7.913], [7.875, 7.356, 6.771], [1.041, 0.204, 1.422], [5.049, 2.03, 1.265], [9.285, 6.166, 1.286], [9.255, 3.479, 1.231], [5.472, 1.169, 7.569], [8.132, 3.664, 4.12], [5.151, 4.058, 9.758], [9.274, 6.727, 9.872], [6.136, 4.334, 1.254], [5.7, 0.559, 10.07], [0.653, 4.974, 1.176], [7.44, 2.69, 10.491], [9.823, 1.298, 10.831], [2.232, 4.653, 3.243], [7.975, 9.965, 2.91], [7.995, 1.161, 1.744], [7.857, 1.703, 5.44], [0.614, 5.991, 5.341], [2.812, 6.687, 1.669], [1.444, 1.714, 10.196], [8.554, 9.43, 5.359], [5.936, 10.005, 4.548], [10.479, 5.479, 7.349], [1.268, 0.441, 5.552], [10.203, 2.685, 4.854], [6.031, 3.144, 5.018], [4.354, 3.629, 3.202], [5.567, 6.855, 8.134]], "Si": [[5.115, 0.541, 0.692], [6.568, 4.073, 10.571], [2.483, 10.641, 2.047], [6.371, 0.343, 8.616], [9.338, 2.009, 6.072], [3.683, 4.673, 10.207], [4.774, 3.542, 1.673], [1.847, 2.605, 8.924], [5.228, 4.372, 5.702], [10.156, 4.046, 7.986], [0.432, 0.657, 10.868], [8.617, 2.146, 0.609], [5.255, 8.495, 7.894], [4.189, 2.006, 7.063], [8.997, 8.506, 6.638], [0.83, 8.661, 10.265], [1.633, 5.732, 2.216], [10.005, 4.791, 1.758], [2.782, 0.326, 4.898], [7.383, 9.267, 4.24], [6.572, 7.149, 5.802], [3.923, 6.699, 8.23]]}}, "structure_relaxed_by_dft": {"cubic_cell_side_angstrom": 10.901, "positions_angstrom": {"B": [[0.431, 0.006, 6.556], [4.923, 9.382, 5.211], [9.767, 6.985, 0.251], [9.531, 3.614, 4.122], [3.251, 6.335, 5.534], [7.344, 2.83, 4.867], [10.859, 6.416, 6.462], [0.482, 8.587, 7.613], [7.394, 10.883, 2.064], [1.239, 6.754, 4.376], [2.875, 8.617, 4.029], [3.49, 4.524, 3.761], [3.231, 7.797, 9.94], [2.562, 8.045, 1.479], [9.006, 0.003, 7.756], [8.73, 5.492, 9.751]], "N": [[5.284, 8.324, 6.162], [2.553, 7.318, 4.647], [10.573, 7.838, 6.653], [10.022, 0.634, 6.869], [3.522, 9.667, 4.873], [3.714, 8.412, 8.686], [3.933, 5.208, 4.923], [3.482, 6.313, 9.838], [2.546, 8.984, 2.601], [2.401, 8.442, 0.061]], "O": [[10.706, 7.953, 0.431], [7.035, 7.685, 4.305], [2.649, 0.742, 3.328], [4.551, 3.608, 6.987], [3.162, 6.288, 6.919], [0.694, 6.757, 3.121], [3.64, 10.855, 0.91], [9.074, 3.228, 7.15], [10.17, 4.524, 3.35], [9.529, 4.416, 9.44], [0.315, 10.188, 10.036], [0.839, 7.999, 8.802], [3.546, 4.221, 0.871], [2.542, 3.966, 9.381], [7.959, 0.709, 8.345], [0.542, 3.062, 8.102], [6.293, 5.592, 5.929], [6.166, 10.557, 1.57], [0.856, 9.862, 7.331], [6.248, 9.659, 8.344], [2.915, 1.785, 8.037], [7.42, 5.322, 10.025], [3.755, 1.402, 5.634], [9.026, 9.547, 7.922], [7.893, 7.373, 6.779], [1.047, 0.208, 1.406], [5.06, 2.028, 1.265], [9.314, 6.173, 1.287], [9.267, 3.488, 1.244], [5.481, 1.194, 7.59], [8.151, 3.671, 4.138], [5.159, 4.075, 9.773], [9.29, 6.741, 9.895], [6.151, 4.332, 1.251], [5.706, 0.558, 10.085], [0.657, 4.973, 1.188], [7.456, 2.694, 10.511], [9.843, 1.31, 10.851], [2.246, 4.657, 3.249], [7.986, 9.991, 2.922], [8.015, 1.165, 1.745], [7.878, 1.702, 5.456], [0.642, 6.015, 5.366], [2.807, 6.699, 1.67], [1.439, 1.699, 10.187], [8.578, 9.45, 5.373], [5.959, 10.039, 4.574], [10.475, 5.473, 7.344], [1.282, 0.439, 5.564], [10.227, 2.704, 4.884], [6.049, 3.16, 5.049], [4.375, 3.638, 3.207], [5.588, 6.887, 8.149]], "Si": [[5.125, 0.538, 0.691], [6.578, 4.077, 10.587], [2.482, 10.662, 2.049], [6.378, 0.351, 8.625], [9.358, 2.013, 6.097], [3.685, 4.681, 10.23], [4.788, 3.54, 1.678], [1.849, 2.605, 8.927], [5.238, 4.389, 5.72], [10.17, 4.048, 8.003], [0.424, 0.655, 10.876], [8.635, 2.155, 0.615], [5.234, 8.522, 7.891], [4.194, 2.014, 7.068], [9.02, 8.521, 6.652], [0.833, 8.679, 10.281], [1.638, 5.737, 2.228], [10.027, 4.799, 1.769], [2.79, 0.335, 4.897], [7.403, 9.296, 4.257], [6.584, 7.174, 5.819], [3.944, 6.697, 8.256]]}}, "notes_on_the_results": {"known_limit": "Over the 6 cells of amorphous Si₅₇B₄₃ oxynitride with 16% N, 7 of the 96 B atoms have only two neighbours. The learned potential's fast quench often leaves such atoms, so boron's coordination here, and the properties that depend on it, needn't be a real glass's."}, "run_times": ["melt and quench on the learned potential PET-MAD-S 1.6 (with VASP's single points, to correct its pressure), 6 runs (98 to 101 atoms): 5,871 to 7,536 s each on 4 vCPUs (AMD EPYC).", "r²SCAN+rVV10 relaxation in VASP, 6 runs (98 to 101 atoms): 303 to 777 s each on 16 vCPUs (AMD EPYC).", "r²SCAN response to a field in VASP, 4 runs (98 to 101 atoms): 1,172 to 1,448 s each on 16 vCPUs (AMD EPYC).", "r²SCAN response to a field in VASP (again, by damped steps, as the Born charges had missed their sum rule), 2 runs (98 to 101 atoms): 1,072 to 2,133 s each on 16 vCPUs (AMD EPYC, Intel Xeon).", "r²SCAN+rVV10 force constants in VASP, 4 runs (98 to 101 atoms): 338 to 686 s each on 16 vCPUs (AMD EPYC, Intel Xeon).", "r²SCAN+rVV10 elastic constants in VASP, 6 runs (98 to 101 atoms): 614 to 1,091 s each on 16 vCPUs (AMD EPYC, Intel Xeon).", "HSE06 levels in VASP, 4 runs (98 to 101 atoms): 82 to 120 s each on 16 vCPUs (AMD EPYC, Intel Xeon).", "r²SCAN optical spectrum in VASP, 4 runs (98 to 101 atoms): 411 to 725 s each on 16 vCPUs (AMD EPYC)."]}